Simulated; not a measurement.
{"formula": "SiO2", "space_group": "Pna2_1", "property": "Bader charges", "method": {"name": "r²SCAN, with Bader's analysis of the density", "program": "our DFT code", "known_error": "In our tests on over 100 crystals, our DFT code's and VASP's mean charges of an element differed by 0.01 e in the median, and by about 0.3 e at most, in perchlorates, where our DFT code's match a calculation with all the electrons."}, "notes": ["A Bader charge is not an oxidation state: in a salt it's usually smaller, and in an alloy it also counts how the atoms share the space.", "Our own script averages the atoms' charges, and gives any maximum of the density on a bond between two like atoms of a non-metal or metalloid to those atoms.", "The remaining notes are on the crystal's structure and ground state.", "A real form can lie above another if it is made at high pressure or temperature. DFT can also misrank two forms, as r²SCAN puts rutile above anatase, and hcp Co above bcc.", "The gap in r²SCAN is typically 20 to 30% too narrow, by our tests."], "caution": "The crystal's structure or ground state is in some doubt; see the notes after the results.", "structure": {"cell": {"a": 5.041, "b": 6.971, "c": 5.014}, "sites": [["Si", "4a", 0.0454, 0.1249, 0], ["O", "4a", 0.0159, 0.053, 0.3043], ["O", "4a", 0.1565, 0.6994, 0.4469]], "relaxed_in": "r²SCAN", "starting_structure": "a calculated one from the Alexandria database"}, "values": {"mean_charges_e": {"Si": 3.37, "O": -1.68}, "mean_basin_volumes_Å3": {"Si": 2.7, "O": 19.1}}, "ground_state": {"method": "r²SCAN", "program": "our DFT code", "energy_above_hull_meV_per_atom": 6, "magnetic_order": "none"}, "notes_on_the_results": {"notes": ["The basins leave out 7% of the cell, where the density is under 0.001 electrons per bohr³.", "The remaining notes are on the crystal's structure and ground state.", "The crystal lies 6 meV per atom above another structure of this formula, a measured one (COD 9005017) in space group P3_221."]}, "run_times": {"this_property": ["Our DFT code, r²SCAN single point with Bader charges (12 atoms, 216 k-points): 31 s on 4 vCPUs (Intel Xeon)."]}}